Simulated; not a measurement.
{"formula": "La4Pd3Au", "space_group": "Pmm2", "property": "Bader charges", "method": {"name": "r²SCAN, with Bader's analysis of the density", "program": "our DFT code", "known_error": "In our tests on over 100 crystals, our DFT code's and VASP's mean charges of an element differed by 0.01 e in the median, and by about 0.3 e at most, in perchlorates, where our DFT code's match a calculation with all the electrons."}, "notes": ["Sites are numbered by element in the order of the structure's list, and are given only where an element's atoms differ by 0.05 e or more.", "A Bader charge is not an oxidation state: in a salt it's usually smaller, and in an alloy it also counts how the atoms share the space.", "Our own script averages the atoms' charges, and gives any maximum of the density on a bond between two like atoms of a non-metal or metalloid to those atoms.", "Electrons between the atoms, as in an electride, count as an atom's unless the density has a maximum there.", "The values leave out spin–orbit coupling."], "structure": {"cell": {"a": 3.989, "b": 4.7, "c": 11.177}, "sites": [["La", "1a", 0, 0, 0], ["La", "1b", 0, 0.5, 0.2763], ["La", "1c", 0.5, 0, 0.5014], ["La", "1d", 0.5, 0.5, 0.7643], ["Pd", "1a", 0, 0, 0.7226], ["Pd", "1b", 0, 0.5, 0.548], ["Pd", "1c", 0.5, 0, 0.2241], ["Au", "1d", 0.5, 0.5, 0.05]], "relaxed_in": "r²SCAN", "starting_structure": "a calculated one from the Alexandria database"}, "values": {"mean_charges_e": {"La": 1.41, "Pd": -1.38, "Au": -1.49}, "charges_of_unlike_sites_e": {"La1": 1.45, "La2": 1.4, "La3": 1.38, "La4": 1.41, "Pd1": -1.4, "Pd2": -1.4, "Pd3": -1.35}, "mean_basin_volumes_Å3": {"La": 23.6, "Pd": 28.2, "Au": 30.7}}, "ground_state": {"method": "r²SCAN", "program": "our DFT code", "energy_above_hull_meV_per_atom": 4, "magnetic_order": "none"}, "run_times": {"this_property": ["Our DFT code, r²SCAN single point with Bader charges (8 atoms, 432 k-points): 51 s on 4 vCPUs (AMD EPYC)."]}}